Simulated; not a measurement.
{"formula": "SrGaAlTe4", "space_group": "P4/nbm", "property": "refractive index and optical absorption", "method": {"name": "r²SCAN+rVV10 by independent particles, moved to HSE06's gap, without excitons, local fields, phonons or spin–orbit coupling", "program": "dft", "known_error": "In our tests on 54 crystals with direct gaps over 1.2 eV, it missed the refractive index measured below the gap by 3% on average, while Abbe numbers were about a quarter too high, and absorption near the edge was often only half the measured."}, "notes": ["If p, d or f levels of Te form a band edge, spin–orbit coupling mixes them, which can brighten a weak or forbidden transition, though not one that parity forbids, and can shrink the spread between polarisations.", "The onsets share the error of HSE06's gap. In our tests on 150 semiconductors to which it gave 1 to 4 eV, HSE06 missed the measured gap by 0.3 eV on average, and was up to about 1 eV too narrow in ionic ones.", "The remaining notes are on the crystal's structure and ground state.", "Without spin–orbit coupling, a narrow gap in r²SCAN+rVV10 of a compound of Sb, Te, Hg or Tl can be too wide as well as too narrow.", "With spin–orbit coupling a gap in r²SCAN+rVV10 is usually too narrow, so it needn't be nearer the real one than the gap without."], "caution": "Some of these results are doubtful; see the notes after them.", "structure": {"origin_choice": 2, "cell": {"a": 8.263, "c": 6.711}, "sites": [["Sr", "2a", 0.25, 0.25, 0], ["Ga", "2c", 0.75, 0.25, 0], ["Al", "2d", 0.75, 0.25, 0.5], ["Te", "8m", 0.076, 0.924, 0.2503]], "relaxed_in": "r²SCAN+rVV10", "starting_structure": "a calculated one, made by putting other elements into a structure from the Materials Project or the Crystallography Open Database and relaxing it with the learned potential PET-OMat"}, "values": {"refractive_index_at_long_wavelengths": 2.73, "electronic_permittivity": 7.48, "refractive_index_at_589_nm": 3.07, "refractive_index_at_589_nm_by_polarisation": {"across c": 2.96, "along c": 3.28}, "birefringence_at_long_wavelengths": 0.254, "birefringence_at_589_nm": 0.327, "abbe_number": null, "onset_of_direct_absorption_at_1_per_μm_eV": 2.39, "onset_above_band_gap_eV": 0.83, "onset_of_direct_absorption_at_10_per_μm_eV": 2.85, "direct_absorption_at_589_nm_per_μm": 0.31, "efficiency_of_an_ideal_solar_cell_0.5_μm_thick_by_direct_absorption_percent": 12.3}, "ground_state": {"method": "r²SCAN+rVV10", "program": "dft", "energy_above_hull_meV_per_atom": 1, "magnetic_order": "none"}, "notes_on_the_results": {"notes": ["Every transition is moved up by 0.35 eV, which makes the least direct gap 1.56 eV, as in HSE06. That is also its band gap.", "The transition across r²SCAN+rVV10's least direct gap, at Γ, is weak: its Kane energy 2|p|²/m is 0.07 eV, as a mean over polarisations (0.00 across c and 0.20 along c). The first transition at that point whose mean Kane energy is 1 eV or more lies 1.52 eV higher.", "Direct absorption that is under 1 per μm, but can still matter in a thick piece, begins at the least direct gap of 1.56 eV.", "Some polarisation reaches 1 per μm at 2.37 eV, and at 2.54 eV all of them do, a spread of 0.17 eV. By axis, it is first reached at 2.37 eV across c and 2.54 eV along c.", "Up to 9 eV, the mean ε₂, smoothed, has a peak of 14 at 5.2 eV.", "Light of 589 nm lies above the direct gap, so the index there is the real part of a complex one, which we haven't tested and which can change fast with the wavelength. The mean index rises by 0.3668 from 656 to 486 nm, for an Abbe number of 5.7, which doesn't count, since the crystal absorbs at or near those wavelengths.", "Sunlight (AM1.5G) offers 27.0 mA/cm² above the band gap of 1.56 eV, of which a film 500 nm thick on a mirror, with no reflection at its front, absorbs 10.8. With only the radiative loss of a perfect absorber with that gap, a film's efficiency would be 12.3%.", "Spin–orbit coupling, which is left out, narrows the least direct gap by 0.23 eV, and may move the onsets by as much. The absorption at 589 nm could then be much stronger."]}, "run_times": {"this_property": ["HSE06 single point with band energies (14 atoms, 36 k-points, bands at 3 k-points): 29 s on 16 vCPUs (AMD EPYC).", "r²SCAN+rVV10 single point with independent-particle optics, 2 runs (14 atoms, 54 k-points): 31 s (1 k-point for the optics, 34 empty bands) and 5.0 min (89 empty bands) on 4 vCPUs (AMD EPYC).", "Together these used 30 vCPU-minutes."]}}